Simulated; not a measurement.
{"formula": "Sc6WBi2", "space_group": "P-62m", "property": "orbital make-up of the electronic states", "method": {"name": "r²SCAN, with Löwdin's projections of the states", "program": "our DFT code", "known_error": "In our tests on 61 crystals, our DFT code and VASP agreed within 0.05 eV on a centre and 1 point on a share nine times in ten, but another choice of orbitals often changes a share by 10 to 60% of itself, and typically moves a centre by 0.1 eV, or by 0.3 for an early metal's d and 0.7 for a metal's p."}, "notes": ["Our DFT code projects the states on free atoms' orbitals, made orthogonal by Löwdin's method, and our own script averages over energy, so counts and shares are approximate.", "A shell's centre is the mean energy of the middle 80% of its filled states, over all its element's atoms, and its marks are the means around their 10% and 90% points. Its count includes its share of the bonds, so a formally empty shell has one too.", "Energies are from the Fermi level, and states are counted down to −17 eV. A shell may have gaps between its marks, so its centre is a mean and needn't be a level. Weight in a distant band can pull a mark far out, and the centre too.", "Densities of states are of both spins, and are converged to about 5%, except beside narrow peaks and in dips. Those at the Fermi level are averaged over about 0.1 eV, so beside a steep edge they take in its tail.", "The rest of the states lies in shells that aren't named, such as most elements' outer s, or in no orbital, as between the atoms. Most metals' empty p shells aren't projected on, so their neighbours' counts and shares take in part of that weight.", "The d shell of Sc is wide enough to take in part of the neighbours' states, so its weight in the filled states and at the Fermi level can be too high.", "These states are calculated without spin–orbit coupling, which would split Bi 6p and W 5d."], "structure": {"cell": {"a": 7.717, "c": 4.158}, "sites": [["Sc", "3f", 0.388, 0, 0], ["Sc", "3g", 0.7659, 0, 0.5], ["W", "1a", 0, 0, 0], ["Bi", "2d", "1/3", "2/3", 0.5]], "relaxed_in": "r²SCAN", "starting_structure": "a calculated one from the Alexandria database"}, "values": {"filled_shells": {"Sc 3d": {"electrons_per_atom": 1.8, "centre_eV": -1.47, "lower_mark_eV": -3.6, "upper_mark_eV": -0.3}, "W 5d": {"electrons_per_atom": 5.3, "centre_eV": -1.45, "lower_mark_eV": -2.2, "upper_mark_eV": -1.0}, "Bi 6s": {"electrons_per_atom": 1.7, "centre_eV": -11.45, "lower_mark_eV": -11.8, "upper_mark_eV": -9.9}, "Bi 6p": {"electrons_per_atom": 4.1, "centre_eV": -3.04, "lower_mark_eV": -4.4, "upper_mark_eV": -1.3}}, "states_at_the_fermi_level_per_eV_per_atom": 0.34, "mean_states_per_eV_per_atom_in_ranges_from_the_fermi_level": {"−1.5 to 0 eV": 0.92, "−0.3 to 0 eV": 0.57, "0 to 0.3 eV": 0.45, "0 to 1.5 eV": 1.02}, "shares_at_the_fermi_level_percent": {"Sc 3d": 85, "Bi 6p": 3, "W 5d": 2, "the rest": 10}, "states_at_the_fermi_level_per_eV_per_atom_of_its_element": {"Sc 3d": 0.44, "W 5d": 0.059, "Bi 6s": 0.004, "Bi 6p": 0.043}}, "ground_state": {"method": "r²SCAN", "program": "our DFT code", "energy_above_hull_meV_per_atom": 16, "magnetic_order": "none"}, "notes_on_the_results": {"notes": ["Within 1.5 eV of the Fermi level the density of states, per eV and atom and averaged over about 0.1 eV, is highest (2.20) at +1.25 eV. It stays above half of that from +1.07 to +1.43 eV. Within 1.5 eV of the Fermi level it is lowest (0.33) at −0.05 eV."]}, "run_times": {"this_property": ["Our DFT code, r²SCAN single point with density of states (9 atoms, 324 k-points, 1,600-point k-mesh for the density of states): 25 s on 16 vCPUs (AMD EPYC)."]}}